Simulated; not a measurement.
{"material": "amorphous Si₀.₇Ge₀.₃O₂ on Si", "family": "amorphous insulators on silicon, germanium and other cubic channels", "design": {"channel": "Si", "host": "Si", "guest": "Ge", "share": 0.3, "nitrogen": 0}, "what": "one periodic stack of amorphous Si₀.₇Ge₀.₃O₂ and Si(001), with two interfaces", "formula": "Ge13O102Si118", "method": "A stack is periodic, with two abrupt interfaces on Si(001), and has no native oxide, interlayer, hydrogen or fixed charge. The insulator has just enough extra anions to take the electrons of the faces' cut bonds. The insulator was melted and quenched between the faces by the learned potential PET-MAD, with every mass set to 25 u, under restraints that keep the channel whole, its back bonds free of anions, the anions apart and the film unpolarised. Then r²SCAN relaxed it for up to about eight steps at one k-point, with the channel's inner planes held, and lined up the two sides by the potentials at their atoms. The insulator's edges are medians over 6 cells of the glass alone, which PET-MAD quenched and r²SCAN relaxed. They are from PBE0 with 1/ε∞ of exact exchange, in one snapshot of PET-MAD's zero-point and 300 K vibrations. The channel's edges are HSE06's at r²SCAN's lattice, with the valence edge raised as spin–orbit coupling raises r²SCAN's. The code is our DFT code, but for the channel's lattice and spin–orbit shift and the glass's ε∞, which are VASP's.", "check_against_measurements": {"summary": "This method failed its check, against internal photoemission from one group on 12 channels and photoemission from seven groups on silicon. Between channels, a change in the insulator's conduction edge over the channel's valence edge was 0.68 eV off (root mean square), where 0.5 was allowed and predicting no change gives 0.70. A change of insulator was 0.69 eV off for electrons, against 0.64, and 0.87 for holes, against 0.92. Without silica, both were about twice as far off as predicting no change. Against internal photoemission, the conduction edges of insulators other than silica lay 0.5 eV too low on silicon, on average, and 0.5 eV too high on germanium. Barriers for holes were 0.7 eV too high on average, and Al₂O₃'s and HfO₂'s on silicon 0.9 to 2.3 eV too high. Nine of the alloy channels weren't compared, SiGe among them. The channel's gap, which the barrier for electrons subtracts, is unchecked, as are the density, the permittivity and the bonds.", "properties": {}}, "caveats": ["The potential feels no long-range field, and it sets where the ions near the interface end up, and so the interface's dipole. Melting eight pairs again in r²SCAN moved their mean barriers by up to 0.7 eV, and the standard errors leave that out.", "A stack has a gap if r²SCAN gives it over 0.3 eV at its one k-point. The others are averaged in, and the mean is unsound if they are the majority.", "By our own rule, a cell is partly crystallised if its cations' strongest Bragg peak is over half a perfect crystal's. Glassy ones have 0.15 to 0.4 of it, and some lie between.", "The hybrid's gaps of these glasses can miss those of real films by about 2 eV either way. Silica's is 9.9 eV against a measured 8.9 (Afanas'ev and Stesmans, 2000)."], "against_photoemission": "This very pair wasn't compared. In the check's SiO₂ on Si, the insulator's conduction edge over the channel's valence edge is 0.11 eV below the median of 3 series of measurements (whose values span 0.2 eV), and the barrier for holes is 1.13 eV above the median of 5 series of measurements (whose values span 0.5 eV). This design may miss by another amount.", "this_stack": {"electron_barrier_ev": 1.557, "hole_barrier_ev": 5.482, "r2scan_gap_at_one_k_point_ev": 0.393}, "mean_of_all_stacks": {"electron_barrier_ev": 2.339, "hole_barrier_ev": 4.699, "percent_with_a_gap": 60.0}, "partly_crystallised": false, "strongest_bragg_peak_of_the_cations": 0.227, "mean_atom_of_the_channel_faces": {"bonds_to_insulator_anions": 2.5, "bonds_to_insulator_cations": 0.0, "bonds_along_the_face": 0.0, "share_with_under_four_bonds": 0.062}, "largest_force_left_ev_angstrom": 0.518, "quench_ps": 13.8, "structure_from_learned_potential": {"lattice_angstrom": [[10.88, 0.0, 0.0], [0.0, 10.88, 0.0], [0.0, 0.0, 32.179]], "sites_fractional": [["Si", 0.9997, 0.0071, 0.4296], ["Si", 0.213, 0.2264, 0.4227], ["Si", 0.0669, 0.5658, 0.4259], ["Si", 0.2765, 0.7453, 0.4567], ["Si", 0.4616, 0.9542, 0.4249], ["Si", 0.7472, 0.2449, 0.4277], ["Si", 0.5086, 0.469, 0.4246], ["Si", 0.7781, 0.7995, 0.423], ["Si", 0.1273, 0.3879, 0.3838], ["Si", 0.3723, 0.1219, 0.3852], ["Si", 0.0981, 0.9044, 0.3747], ["Si", 0.406, 0.5972, 0.376], ["Si", 0.6367, 0.3704, 0.3772], ["Si", 0.8793, 0.1275, 0.3806], ["Si", 0.6227, 0.8804, 0.3806], ["Si", 0.8878, 0.6399, 0.3863], ["Si", 0.0012, 0.259, 0.3397], ["Si", 0.2534, 0.0044, 0.3385], ["Si", 0.9998, 0.7517, 0.3374], ["Si", 0.2528, 0.499, 0.3382], ["Si", 0.4991, 0.245, 0.3398], ["Si", 0.7496, 0.0051, 0.3385], ["Si", 0.5047, 0.7509, 0.3382], ["Si", 0.7607, 0.5087, 0.3404], ["Si", 0.125, 0.125, 0.2958], ["Si", 0.375, 0.375, 0.2958], ["Si", 0.125, 0.625, 0.2958], ["Si", 0.375, 0.875, 0.2958], ["Si", 0.625, 0.125, 0.2958], ["Si", 0.875, 0.375, 0.2958], ["Si", 0.625, 0.625, 0.2958], ["Si", 0.875, 0.875, 0.2958], ["Si", 0.0, 0.0, 0.2536], ["Si", 0.25, 0.25, 0.2536], ["Si", 0.0, 0.5, 0.2536], ["Si", 0.25, 0.75, 0.2536], ["Si", 0.5, 0.0, 0.2536], ["Si", 0.75, 0.25, 0.2536], ["Si", 0.5, 0.5, 0.2536], ["Si", 0.75, 0.75, 0.2536], ["Si", 0.125, 0.375, 0.2113], ["Si", 0.375, 0.125, 0.2113], ["Si", 0.125, 0.875, 0.2113], ["Si", 0.375, 0.625, 0.2113], ["Si", 0.625, 0.375, 0.2113], ["Si", 0.875, 0.125, 0.2113], ["Si", 0.625, 0.875, 0.2113], ["Si", 0.875, 0.625, 0.2113], ["Si", 0.0, 0.25, 0.169], ["Si", 0.25, 0.0, 0.169], ["Si", 0.0, 0.75, 0.169], ["Si", 0.25, 0.5, 0.169], ["Si", 0.5, 0.25, 0.169], ["Si", 0.75, 0.0, 0.169], ["Si", 0.5, 0.75, 0.169], ["Si", 0.75, 0.5, 0.169], ["Si", 0.125, 0.125, 0.1268], ["Si", 0.375, 0.375, 0.1268], ["Si", 0.125, 0.625, 0.1268], ["Si", 0.375, 0.875, 0.1268], ["Si", 0.625, 0.125, 0.1268], ["Si", 0.875, 0.375, 0.1268], ["Si", 0.625, 0.625, 0.1268], ["Si", 0.875, 0.875, 0.1268], ["Si", 0.0008, 0.9981, 0.0858], ["Si", 0.2472, 0.2505, 0.085], ["Si", 0.0058, 0.4983, 0.0828], ["Si", 0.2516, 0.7465, 0.0853], ["Si", 0.5048, 0.9969, 0.0835], ["Si", 0.7524, 0.2455, 0.0856], ["Si", 0.5003, 0.5028, 0.0835], ["Si", 0.7499, 0.7561, 0.0836], ["Si", 0.1179, 0.3617, 0.0396], ["Si", 0.3728, 0.123, 0.0446], ["Si", 0.1018, 0.8491, 0.0463], ["Si", 0.3792, 0.6319, 0.0411], ["Si", 0.6293, 0.3712, 0.0457], ["Si", 0.8764, 0.1203, 0.0441], ["Si", 0.6232, 0.8719, 0.0382], ["Si", 0.9264, 0.6751, 0.0494], ["Si", 0.9793, 0.2395, 0.9874], ["Si", 0.2592, 0.9712, 0.0044], ["Si", 0.9014, 0.7386, 0.9826], ["Si", 0.2753, 0.4732, 0.0032], ["Si", 0.4858, 0.2657, 0.9932], ["Si", 0.7774, 0.9793, 0.9974], ["Si", 0.4626, 0.7582, 0.9818], ["Si", 0.7189, 0.3713, 0.9794], ["O", 0.5095, 0.3537, 0.87], ["O", 0.1362, 0.1155, 0.5843], ["O", 0.4927, 0.613, 0.6565], ["O", 0.9201, 0.7677, 0.5006], ["O", 0.3679, 0.657, 0.4821], ["O", 0.845, 0.0803, 0.6108], ["Si", 0.4004, 0.6894, 0.6187], ["Ge", 0.5361, 0.2018, 0.8581], ["Si", 0.9622, 0.1395, 0.8595], ["O", 0.568, 0.6379, 0.9842], ["O", 0.9359, 0.2509, 0.7277], ["O", 0.8155, 0.0647, 0.6996], ["O", 0.9762, 0.6443, 0.5569], ["Si", 0.7365, 0.0318, 0.9003], ["O", 0.262, 0.2859, 0.9145], ["O", 0.0077, 0.9574, 0.7289], ["O", 0.4653, 0.2074, 0.4995], ["Si", 0.0563, 0.7523, 0.9116], ["O", 0.0913, 0.443, 0.884], ["Ge", 0.6291, 0.5638, 0.691], ["O", 0.1539, 0.7774, 0.7515], ["O", 0.5428, 0.6547, 0.8129], ["Ge", 0.6765, 0.6666, 0.781], ["O", 0.4649, 0.2462, 0.7284], ["O", 0.0113, 0.1064, 0.9639], ["Si", 0.4419, 0.7645, 0.8146], ["O", 0.9877, 0.5066, 0.7275], ["O", 0.5485, 0.1888, 0.8043], ["Si", 0.3825, 0.1473, 0.6344], ["O", 0.4523, 0.0404, 0.6603], ["O", 0.7871, 0.2687, 0.6607], ["O", 0.7418, 0.0285, 0.9509], ["O", 0.3087, 0.7024, 0.8076], ["O", 0.8973, 0.8862, 0.9932], ["O", 0.0552, 0.0584, 0.6654], ["O", 0.4426, 0.8262, 0.8603], ["Ge", 0.2009, 0.0432, 0.7144], ["O", 0.7792, 0.5539, 0.7592], ["Ge", 0.4376, 0.5901, 0.525], ["O", 0.2332, 0.0408, 0.9471], ["O", 0.8044, 0.5556, 0.5014], ["O", 0.5987, 0.4095, 0.687], ["Si", 0.1535, 0.3821, 0.9237], ["O", 0.0341, 0.554, 0.4758], ["Si", 0.8064, 0.2128, 0.7067], ["O", 0.6571, 0.9329, 0.6267], ["Si", 0.3609, 0.316, 0.497], ["O", 0.9106, 0.7336, 0.7236], ["O", 0.4592, 0.8607, 0.7763], ["O", 0.9973, 0.6007, 0.8057], ["Si", 0.0512, 0.4988, 0.7734], ["O", 0.3738, 0.102, 0.5874], ["O", 0.3569, 0.8424, 0.4293], ["O", 0.6061, 0.5375, 0.4543], ["O", 0.0304, 0.9934, 0.4797], ["O", 0.7844, 0.5825, 0.6781], ["Si", 0.8674, 0.5919, 0.7208], ["O", 0.2813, 0.6427, 0.6458], ["O", 0.9996, 0.2609, 0.6275], ["Ge", 0.6725, 0.6198, 0.944], ["Si", 0.1055, 0.1593, 0.6303], ["O", 0.4408, 0.1479, 0.9638], ["Ge", 0.4137, 0.4533, 0.8377], ["O", 0.9542, 0.7183, 0.8777], ["O", 0.7038, 0.7516, 0.4642], ["O", 0.2381, 0.2748, 0.4689], ["Ge", 0.0287, 0.2208, 0.7703], ["O", 0.2229, 0.5021, 0.9499], ["O", 0.3802, 0.3727, 0.9905], ["Si", 0.9488, 0.7946, 0.55], ["Si", 0.4687, 0.3395, 0.6891], ["O", 0.8019, 0.2922, 0.5744], ["Si", 0.3578, 0.5844, 0.6845], ["Ge", 0.9255, 0.4343, 0.8696], ["Si", 0.0889, 0.0387, 0.9279], ["O", 0.8386, 0.2837, 0.9779], ["O", 0.572, 0.6265, 0.7355], ["O", 0.341, 0.6681, 0.7243], ["Ge", 0.3418, 0.1498, 0.9222], ["O", 0.409, 0.4373, 0.5249], ["O", 0.1935, 0.533, 0.7667], ["Si", 0.2598, 0.1332, 0.5554], ["O", 0.5901, 0.6392, 0.5273], ["Ge", 0.5637, 0.81, 0.8956], ["Si", 0.2903, 0.6118, 0.9171], ["Si", 0.934, 0.9881, 0.6854], ["Si", 0.8017, 0.9388, 0.6151], ["O", 0.3577, 0.4405, 0.6942], ["Si", 0.5295, 0.9161, 0.6514], ["O", 0.1883, 0.6631, 0.4252], ["O", 0.0526, 0.3322, 0.955], ["O", 0.6927, 0.8225, 0.7631], ["O", 0.6777, 0.9103, 0.8797], ["O", 0.5087, 0.9867, 0.4719], ["Si", 0.9155, 0.7071, 0.8298], ["O", 0.0652, 0.8862, 0.5531], ["O", 0.4101, 0.1084, 0.8756], ["O", 0.0415, 0.3647, 0.7947], ["O", 0.7857, 0.73, 0.9516], ["O", 0.3849, 0.6457, 0.5727], ["O", 0.1055, 0.1243, 0.4238], ["O", 0.8731, 0.9102, 0.4314], ["O", 0.7017, 0.2419, 0.7408], ["O", 0.9787, 0.1223, 0.8095], ["Ge", 0.8356, 0.195, 0.5211], ["O", 0.2778, 0.2695, 0.5403], ["O", 0.3615, 0.871, 0.996], ["O", 0.4174, 0.3835, 0.4494], ["O", 0.6647, 0.1531, 0.8847], ["O", 0.1857, 0.6977, 0.8973], ["O", 0.2437, 0.0261, 0.5211], ["O", 0.3606, 0.5364, 0.8829], ["O", 0.5501, 0.8509, 0.696], ["O", 0.886, 0.8847, 0.654], ["O", 0.9099, 0.2719, 0.871], ["O", 0.1653, 0.1646, 0.7495], ["O", 0.4547, 0.2724, 0.6447], ["Si", 0.5735, 0.1785, 0.7554], ["O", 0.3666, 0.6878, 0.9493], ["O", 0.5989, 0.3021, 0.9608], ["Si", 0.9375, 0.618, 0.5075], ["O", 0.022, 0.6944, 0.9565], ["O", 0.6097, 0.6545, 0.8958], ["Si", 0.2489, 0.67, 0.7634], ["O", 0.1895, 0.814, 0.489], ["O", 0.0927, 0.1129, 0.8843], ["O", 0.5839, 0.0367, 0.7431], ["O", 0.5342, 0.8497, 0.947], ["O", 0.4414, 0.829, 0.6231], ["O", 0.8351, 0.8508, 0.5764], ["Si", 0.6783, 0.6222, 0.4871], ["Ge", 0.0024, 0.8192, 0.7563], ["O", 0.7729, 0.6818, 0.8264], ["O", 0.9574, 0.8357, 0.8071], ["O", 0.6829, 0.1132, 0.5187], ["O", 0.8732, 0.0375, 0.8801], ["Si", 0.5742, 0.1183, 0.4852], ["O", 0.2418, 0.1755, 0.6534], ["O", 0.0606, 0.898, 0.9197], ["Si", 0.5724, 0.8901, 0.7444], ["Si", 0.8526, 0.2327, 0.6158], ["Si", 0.131, 0.9351, 0.5102], ["O", 0.8071, 0.2973, 0.4692], ["O", 0.7535, 0.4827, 0.9477], ["O", 0.6295, 0.1582, 0.4392]]}, "structure_after_r2scan": {"lattice_angstrom": [[10.88, 0.0, 0.0], [0.0, 10.88, 0.0], [0.0, 0.0, 32.179]], "sites_fractional": [["Si", 0.0223, 0.9855, 0.4382], ["Si", 0.1993, 0.2214, 0.4219], ["Si", 0.063, 0.5534, 0.4228], ["Si", 0.2804, 0.7229, 0.4534], ["Si", 0.4516, 0.9448, 0.423], ["Si", 0.7584, 0.2125, 0.4229], ["Si", 0.5257, 0.4642, 0.4214], ["Si", 0.7836, 0.8118, 0.4278], ["Si", 0.1181, 0.3783, 0.3809], ["Si", 0.3621, 0.115, 0.3857], ["Si", 0.0744, 0.9265, 0.3735], ["Si", 0.4064, 0.5836, 0.3725], ["Si", 0.6489, 0.3515, 0.3767], ["Si", 0.8953, 0.0999, 0.3724], ["Si", 0.6218, 0.876, 0.3825], ["Si", 0.8868, 0.6459, 0.3884], ["Si", 0.9983, 0.2537, 0.3364], ["Si", 0.2472, 0.0025, 0.3382], ["Si", 0.998, 0.7543, 0.3386], ["Si", 0.2459, 0.4936, 0.3372], ["Si", 0.4959, 0.2405, 0.3401], ["Si", 0.7428, 0.9955, 0.3364], ["Si", 0.5029, 0.7483, 0.339], ["Si", 0.7601, 0.5067, 0.3412], ["Si", 0.125, 0.125, 0.2958], ["Si", 0.375, 0.375, 0.2958], ["Si", 0.125, 0.625, 0.2958], ["Si", 0.375, 0.875, 0.2958], ["Si", 0.625, 0.125, 0.2958], ["Si", 0.875, 0.375, 0.2958], ["Si", 0.625, 0.625, 0.2958], ["Si", 0.875, 0.875, 0.2958], ["Si", 0.0, 0.0, 0.2536], ["Si", 0.25, 0.25, 0.2536], ["Si", 0.0, 0.5, 0.2536], ["Si", 0.25, 0.75, 0.2536], ["Si", 0.5, 0.0, 0.2536], ["Si", 0.75, 0.25, 0.2536], ["Si", 0.5, 0.5, 0.2536], ["Si", 0.75, 0.75, 0.2536], ["Si", 0.125, 0.375, 0.2113], ["Si", 0.375, 0.125, 0.2113], ["Si", 0.125, 0.875, 0.2113], ["Si", 0.375, 0.625, 0.2113], ["Si", 0.625, 0.375, 0.2113], ["Si", 0.875, 0.125, 0.2113], ["Si", 0.625, 0.875, 0.2113], ["Si", 0.875, 0.625, 0.2113], ["Si", 0.0, 0.25, 0.169], ["Si", 0.25, 0.0, 0.169], ["Si", 0.0, 0.75, 0.169], ["Si", 0.25, 0.5, 0.169], ["Si", 0.5, 0.25, 0.169], ["Si", 0.75, 0.0, 0.169], ["Si", 0.5, 0.75, 0.169], ["Si", 0.75, 0.5, 0.169], ["Si", 0.125, 0.125, 0.1268], ["Si", 0.375, 0.375, 0.1268], ["Si", 0.125, 0.625, 0.1268], ["Si", 0.375, 0.875, 0.1268], ["Si", 0.625, 0.125, 0.1268], ["Si", 0.875, 0.375, 0.1268], ["Si", 0.625, 0.625, 0.1268], ["Si", 0.875, 0.875, 0.1268], ["Si", 0.9991, 0.9972, 0.0855], ["Si", 0.2476, 0.2488, 0.0845], ["Si", 0.0062, 0.4955, 0.0819], ["Si", 0.2536, 0.7411, 0.0861], ["Si", 0.5012, 0.0032, 0.0838], ["Si", 0.7488, 0.2469, 0.0845], ["Si", 0.5007, 0.5008, 0.0827], ["Si", 0.7561, 0.7546, 0.0836], ["Si", 0.1108, 0.3516, 0.0384], ["Si", 0.3712, 0.1239, 0.0423], ["Si", 0.0942, 0.8383, 0.0487], ["Si", 0.3694, 0.621, 0.0398], ["Si", 0.6149, 0.3591, 0.043], ["Si", 0.865, 0.1101, 0.0435], ["Si", 0.6506, 0.9028, 0.0433], ["Si", 0.9296, 0.6723, 0.0477], ["Si", 0.9757, 0.2201, 0.9851], ["Si", 0.2603, 0.9476, 0.0197], ["Si", 0.8889, 0.732, 0.981], ["Si", 0.2671, 0.4591, 0.0022], ["Si", 0.4724, 0.251, 0.9884], ["Si", 0.7788, 0.9786, 0.9917], ["Si", 0.4296, 0.7444, 0.9787], ["Si", 0.7132, 0.3575, 0.9783], ["O", 0.5068, 0.3658, 0.8654], ["O", 0.1432, 0.0862, 0.5797], ["O", 0.4886, 0.6126, 0.6501], ["O", 0.9389, 0.746, 0.4977], ["O", 0.3857, 0.6356, 0.4729], ["O", 0.8432, 0.0602, 0.6039], ["Si", 0.3985, 0.6875, 0.6113], ["Ge", 0.5302, 0.2135, 0.852], ["Si", 0.9306, 0.1411, 0.8506], ["O", 0.5288, 0.6222, 0.976], ["O", 0.9343, 0.2384, 0.7174], ["O", 0.8079, 0.0537, 0.6909], ["O", 0.965, 0.6121, 0.5539], ["Si", 0.715, 0.0324, 0.8959], ["O", 0.253, 0.3, 0.9006], ["O", 0.995, 0.9503, 0.7243], ["O", 0.4732, 0.1976, 0.4952], ["Si", 0.0355, 0.7494, 0.9053], ["O", 0.0534, 0.4356, 0.8858], ["Ge", 0.6208, 0.5614, 0.6855], ["O", 0.1404, 0.7767, 0.7474], ["O", 0.5273, 0.6438, 0.8067], ["Ge", 0.66, 0.6586, 0.7752], ["O", 0.4615, 0.2459, 0.7239], ["O", 0.0005, 0.0895, 0.9582], ["Si", 0.4291, 0.755, 0.8095], ["O", 0.9716, 0.4977, 0.7219], ["O", 0.5632, 0.2078, 0.7988], ["Si", 0.3827, 0.1424, 0.6308], ["O", 0.4612, 0.0409, 0.656], ["O", 0.7864, 0.2563, 0.6504], ["O", 0.7352, 0.0254, 0.9462], ["O", 0.2957, 0.6952, 0.8009], ["O", 0.8925, 0.8813, 0.9883], ["O", 0.0519, 0.0387, 0.6593], ["O", 0.4288, 0.8133, 0.8556], ["Ge", 0.1929, 0.0231, 0.7126], ["O", 0.7606, 0.5461, 0.7516], ["Ge", 0.4362, 0.5664, 0.5189], ["O", 0.2223, 0.042, 0.9257], ["O", 0.808, 0.5421, 0.4913], ["O", 0.5937, 0.4068, 0.6807], ["Si", 0.139, 0.3764, 0.9204], ["O", 0.041, 0.5288, 0.4732], ["Si", 0.8031, 0.2026, 0.697], ["O", 0.654, 0.9124, 0.6204], ["Si", 0.3681, 0.306, 0.4945], ["O", 0.8995, 0.7262, 0.7191], ["O", 0.4482, 0.8536, 0.7716], ["O", 0.9817, 0.5872, 0.8009], ["Si", 0.0388, 0.4902, 0.7675], ["O", 0.3833, 0.098, 0.5839], ["O", 0.3467, 0.8324, 0.427], ["O", 0.6254, 0.566, 0.4374], ["O", 0.0597, 0.9592, 0.486], ["O", 0.7744, 0.5823, 0.6716], ["Si", 0.8542, 0.5857, 0.7151], ["O", 0.2786, 0.6338, 0.6364], ["O", 0.0018, 0.2387, 0.6192], ["Ge", 0.653, 0.6102, 0.9422], ["Si", 0.1066, 0.1371, 0.6243], ["O", 0.4199, 0.1527, 0.9527], ["Ge", 0.3717, 0.4443, 0.8458], ["O", 0.9309, 0.7077, 0.873], ["O", 0.7136, 0.7598, 0.4698], ["O", 0.2585, 0.3007, 0.4589], ["Ge", 0.0165, 0.2105, 0.7629], ["O", 0.2043, 0.4963, 0.9479], ["O", 0.3738, 0.3679, 0.985], ["Si", 0.953, 0.7643, 0.5484], ["Si", 0.463, 0.3386, 0.6846], ["O", 0.8117, 0.2684, 0.564], ["Si", 0.3511, 0.5836, 0.6774], ["Ge", 0.8875, 0.4325, 0.8726], ["Si", 0.0756, 0.0375, 0.9181], ["O", 0.8432, 0.2846, 0.9729], ["O", 0.5562, 0.6234, 0.7289], ["O", 0.3221, 0.6704, 0.7157], ["Ge", 0.3253, 0.1558, 0.9105], ["O", 0.3762, 0.4236, 0.5287], ["O", 0.1782, 0.5313, 0.7586], ["Si", 0.2681, 0.1033, 0.5513], ["O", 0.5935, 0.593, 0.5192], ["Ge", 0.5457, 0.801, 0.8928], ["Si", 0.2634, 0.6139, 0.9176], ["Si", 0.9276, 0.975, 0.6792], ["Si", 0.7993, 0.9192, 0.6091], ["O", 0.3534, 0.4411, 0.6891], ["Si", 0.5273, 0.9106, 0.6467], ["O", 0.188, 0.6453, 0.4223], ["O", 0.0689, 0.3024, 0.9548], ["O", 0.6814, 0.8155, 0.7588], ["O", 0.6484, 0.913, 0.8774], ["O", 0.5005, 0.9734, 0.4701], ["Si", 0.8992, 0.6943, 0.8248], ["O", 0.0779, 0.8419, 0.5569], ["O", 0.3971, 0.1257, 0.8628], ["O", 0.0385, 0.3534, 0.7861], ["O", 0.7595, 0.7209, 0.9572], ["O", 0.4009, 0.6527, 0.5643], ["O", 0.0839, 0.1281, 0.4351], ["O", 0.8755, 0.9302, 0.4388], ["O", 0.6986, 0.2343, 0.7305], ["O", 0.952, 0.1168, 0.8008], ["Ge", 0.8414, 0.1615, 0.5145], ["O", 0.2701, 0.2303, 0.5286], ["O", 0.377, 0.8728, 0.0032], ["O", 0.4614, 0.3962, 0.459], ["O", 0.6442, 0.157, 0.8837], ["O", 0.1598, 0.6822, 0.8904], ["O", 0.2691, 0.9761, 0.5255], ["O", 0.3655, 0.5513, 0.8895], ["O", 0.5465, 0.8512, 0.6921], ["O", 0.8813, 0.8679, 0.6489], ["O", 0.8749, 0.2758, 0.8571], ["O", 0.1546, 0.1467, 0.7453], ["O", 0.4457, 0.2721, 0.6405], ["Si", 0.5728, 0.1795, 0.7502], ["O", 0.3061, 0.7088, 0.9518], ["O", 0.5989, 0.2785, 0.96], ["Si", 0.9411, 0.5944, 0.5031], ["O", 0.0014, 0.6934, 0.9505], ["O", 0.6121, 0.6538, 0.892], ["Si", 0.2357, 0.6669, 0.7567], ["O", 0.2042, 0.768, 0.493], ["O", 0.057, 0.1221, 0.8767], ["O", 0.5733, 0.0346, 0.7423], ["O", 0.5038, 0.8336, 0.9434], ["O", 0.4295, 0.8285, 0.6201], ["O", 0.8369, 0.8288, 0.5713], ["Si", 0.6835, 0.6164, 0.4801], ["Ge", 0.9874, 0.8129, 0.7523], ["O", 0.7577, 0.6684, 0.8197], ["O", 0.9426, 0.8243, 0.803], ["O", 0.6832, 0.0902, 0.5151], ["O", 0.8428, 0.0369, 0.8702], ["Si", 0.5766, 0.1006, 0.4813], ["O", 0.2394, 0.1611, 0.6481], ["O", 0.0412, 0.8962, 0.9086], ["Si", 0.563, 0.8877, 0.741], ["Si", 0.8551, 0.213, 0.6067], ["Si", 0.1529, 0.8891, 0.5157], ["O", 0.8138, 0.2658, 0.4655], ["O", 0.7352, 0.4742, 0.9467], ["O", 0.637, 0.1291, 0.4349]]}, "definitions": "The barrier for holes is the channel's valence edge less the insulator's, and that for electrons is the insulator's conduction edge less the channel's. By our own rule, the glass's valence edge passes over one filled level for every 20 anions, which in oxides usually puts it 0.2 to 0.7 eV under the highest, and with nitrogen can put it further. Its conduction edge passes over up to as many empty levels that are spread over fewer than ten atoms.", "run_times": ["r²SCAN and HSE06 on the channel's crystal in our DFT code (8 atoms): 26 s on 16 vCPUs (Intel Xeon).", "melt, quench and vibrations of the glass with PET-MAD, 6 runs (120 atoms): 1,180 to 2,224 s each on 4 vCPUs (AMD EPYC, Intel Xeon).", "r²SCAN relaxation of the glass in our DFT code, 6 runs (120 atoms): 95 to 246 s each on 16 vCPUs (AMD EPYC, Intel Xeon).", "levels of the glass in our DFT code, once with HSE06 and twice with dielectric-dependent PBE0, 6 runs (120 atoms): 286 to 622 s each on 16 vCPUs (AMD EPYC).", "melt and quench of the insulator on the channel with PET-MAD, 10 runs (233 atoms): 927 to 1,444 s each on 16 vCPUs (AMD EPYC).", "r²SCAN relaxation of the stack in our DFT code, 10 runs (233 atoms): 106 to 284 s each on 16 vCPUs (AMD EPYC, Intel Xeon)."]}